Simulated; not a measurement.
{"formula": "Rb5AuBr4", "space_group": "I4/mmm", "property": "relaxed structure and formation energy", "method": {"name": "r²SCAN+rVV10", "program": "our DFT code"}, "notes": ["A learned potential took the relaxation's first steps, and DFT finished it. No distortion of lower symmetry was looked for, except any that an order of spins or orbitals brings, so the crystal may be unstable against one.", "The values with spin–orbit coupling rest on a further run, with no atom moved. All the others leave it out. In our tests on six compounds, our DFT code and VASP differed by 0.01 eV per atom on average in the coupling's effect on the formation energy.", "The hull is built from a list of measured and predicted phases of these elements, in the same method. Most of those were relaxed by a learned potential and then loosely by DFT, which in a few left the potential's cell as it was.", "In our tests the cohesive energies of 22 transition metals missed by 0.4 eV per atom on average, and a compound carries its elements' errors in proportion.", "A label such as Rb1 counts that element's sites, in the structure's order.", "The formation energy is relative to bcc Rb, fcc Au and solid Br₂.", "Our list of phases has no other structure of this formula, so none was compared.", "In our tests on compounds of Rh, Ir, Pd, Pt or Au with oxygen or a halogen, the gap in r²SCAN+rVV10 was typically 30 to 50% narrower than HSE06's, which may itself be too wide."], "structure": {"cell": {"a": 4.842, "c": 34.247}, "sites": [["Rb", "2a", 0, 0, 0], ["Rb", "4e", 0, 0, 0.1999], ["Rb", "4e", 0, 0, 0.3997], ["Au", "2b", 0, 0, 0.5], ["Br", "4e", 0, 0, 0.0999], ["Br", "4e", 0, 0, 0.2999]], "relaxed_in": "r²SCAN+rVV10", "before_relaxation": {"source": "a calculated one from the Alexandria database", "space_group": "I4/mmm", "cell": {"a": 4.968, "c": 35.155}, "sites": [["Rb", "2a", 0, 0, 0], ["Rb", "4e", 0, 0, 0.2001], ["Rb", "4e", 0, 0, 0.399], ["Au", "2b", 0, 0, 0.5], ["Br", "4e", 0, 0, 0.1004], ["Br", "4e", 0, 0, 0.2996]]}}, "values": {"formation_energy_eV_per_atom": -1.613, "energy_above_hull_meV_per_atom": 27, "cohesive_energy_eV_per_atom": 3.0, "band_gap_eV": 3.2, "gap_is_direct": true, "least_direct_gap_eV": 3.2, "density_g_per_cm3": 3.9, "volume_Å3_per_atom": 40.14, "magnetic_order": "none", "formation_energy_with_spin_orbit_eV_per_atom": -1.597, "band_gap_with_spin_orbit_eV": 3.11, "least_direct_gap_with_spin_orbit_eV": 3.11, "dimensions_of_bonding": 3, "is_polar": false, "nearest_neighbours_Å": {"Rb–Au": 3.42, "Rb–Br": 3.42}, "neighbours": {"Rb1": "2 Br at 3.42 Å and 4 Au at 3.42 Å", "Rb2": "6 Br (5 at 3.42 and 1 at 3.43 Å) [RbBr₆ octahedron]", "Rb3": "5 Br at 3.42 Å and 1 Au at 3.43 Å", "Au": "6 Rb (4 at 3.42 and 2 at 3.43 Å) [octahedron]", "Br1": "6 Rb (5 at 3.42 and 1 at 3.43 Å)", "Br2": "6 Rb at 3.42 Å"}, "lowest_mixture_of_other_formulas": [{"formula": "RbBr", "space_group": "Pm-3m", "share_of_atoms": 0.8, "formation_energy_eV_per_atom": -1.985, "structure_is_from": "the Materials Project"}, {"formula": "RbAu", "space_group": "Cmcm", "share_of_atoms": 0.2, "formation_energy_eV_per_atom": -0.26, "structure_is_from": "Alexandria"}], "energy_above_that_mixture_meV_per_atom": 27}, "notes_on_the_results": {"notes": ["The RbBr in the mixture lies 3 meV per atom below its usual form, which is in space group Fm-3m (COD 9009737).", "The RbAu in the mixture lies 20 meV per atom below a measured form, which is in space group Pm-3m (COD 1517938).", "The relaxed crystal is itself among the listed phases, one from Alexandria.", "No moments survive from a start with parallel spins.", "The band gap is direct, at the zone-boundary point k = (0.5, 0, 0.5). Here k is in the reciprocal axes of the conventional cell."], "on_the_method": {"known_error": "On compounds with a large volume per atom in our tests, it missed measured formation enthalpies by 0.06 eV per atom and volumes by 1.7% on average. Its competing phases and elements may have used any of our builds. Put on one zero, their energies agreed within 0.13 meV per atom in nine of ten, but about one magnetic run in fifty ended in another state."}}, "run_times": {"relaxation_and_ground_state": ["The learned potential PET-MAD, first guess at the structure, which DFT may not use (10 atoms): 12 s on 4 vCPUs (AMD EPYC).", "Our DFT code, r²SCAN+rVV10 single point, 2 runs (10 atoms, 25 k-points): 7 s and 8 s (spin-polarised) on 4 vCPUs (Intel Xeon).", "Our DFT code, r²SCAN+rVV10 relaxation (10 atoms, 25 k-points, 5 steps): 15 s on 4 vCPUs (Intel Xeon).", "Our DFT code, r²SCAN+rVV10 relaxation (10 atoms, 128 k-points, 2 steps): 14 s on 16 vCPUs (Intel Xeon).", "Our DFT code, r²SCAN+rVV10 single point with band energies, 2 runs (10 atoms, 25 k-points): 12 s (bands at 15 k-points) and 21 s (bands at 31 k-points) on 4 vCPUs (Intel Xeon).", "Our DFT code, r²SCAN+rVV10+SOC single point with band energies (10 atoms, 25 k-points, bands at 8 k-points): 9 s on 16 vCPUs (Intel Xeon).", "Together these used 11 vCPU-minutes."]}}